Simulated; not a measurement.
{"formula": "SrMgGa3", "space_group": "I-4m2", "property": "surface energy and work function", "of": {"face": "(1 0 1)", "terminations": ["Mg, with Ga at 0.57 Å beneath it as cut", "Sr, with Ga at 1.02 Å beneath it as cut"]}, "method": {"name": "r²SCAN on a slab", "program": "dft", "known_error": "In our r²SCAN tests, work functions were 0.2 eV too low on average and up to 0.7 (37 faces of 16 crystals), and five elements' mean surface energies within 21% of measurement; compounds' are untested."}, "notes": ["The surface stress is rough: in our test on one face of a metal, it went from 0.8 to 1.9 N/m with the mesh and the thickness.", "The cut breaks 18.6 Sr–Ga (3.35 to 3.60 Å), 11.2 Mg–Ga (2.71 to 3.10 Å), 11.2 Sr–Mg (3.60 Å) and 3.7 Ga–Ga (2.71 Å) bonds per nm², for the two new faces together.", "The slab's two sides differ, so its energy and stress are their means, and any pair of numbers is in the order of the terminations.", "The slab is bare and stoichiometric. A learned potential (PET-OMat) chose its cut and starting positions, from which r²SCAN relaxed it, with its middle held. A reconstruction may have been missed, and no other thickness was tried."], "structure": {"cell": {"a": 4.38, "c": 11.451}, "sites": [["Sr", "2a", 0, 0, 0], ["Mg", "2c", 0, 0.5, 0.25], ["Ga", "2d", 0, 0.5, 0.75], ["Ga", "4e", 0, 0, 0.3892]], "relaxed_in": "r²SCAN", "starting_structure": "a calculated one from the Open Quantum Materials Database", "slab": {"atoms": 20, "thickness_A": 16.4, "surface_cell": {"a": 4.38, "b": 6.51, "gamma": 109.7}}}, "values": {"mean_surface_energy_J_per_m2": 0.95, "work_function_eV": [3.79, 2.2], "mean_tensile_surface_stress_averaged_over_directions_N_per_m": 1.4, "outer_atoms_move_out_from_slab_middle_A": [{"Mg": 0.07}, {"Sr": -0.12}]}, "ground_state": {"method": "r²SCAN", "program": "dft", "energy_above_hull_meV_per_atom": 0, "magnetic_order": "none"}, "notes_on_the_results": {"notes": ["Another cut of this face gives 0.94 J/m², as the mean of its two sides."]}, "run_times": {"this_property": ["The learned potential PET-OMat, first guess at the structure, which DFT may not use (5 atoms): 13 s on 4 vCPUs (AMD EPYC).", "The learned potential PET-OMat, screening and relaxations of candidate slabs, 3 runs (at most 112 atoms): from 24 s (1 face) to 2.8 min (12 faces) on 16 vCPUs (AMD EPYC), summing to 3.7 min.", "r²SCAN relaxation in a fixed cell, 5 runs (cell with vacuum): from 20 s (20 atoms, 81 k-points, 4 steps) to 2.1 min (40 atoms, 27 k-points, 6 steps) on 16 vCPUs, summing to 5.8 min.", "r²SCAN single point, 7 runs: from 37 s (10 atoms, 972 k-points) to 2.4 min (40 atoms, 65 k-points, cell with vacuum) on 16 vCPUs (Intel Xeon), summing to 9.2 min.", "r²SCAN single point, 3 runs (5 atoms): from 58 s (2,028 k-points) to 3.2 min (1,944 k-points) on 4 vCPUs (Intel Xeon), summing to 6.7 min.", "Together these used 5.5 vCPU-hours.", "These runs were for 5 cuts of its faces together."]}}